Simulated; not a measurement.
{"formula": "CsRbFe2Br8", "space_group": "P-1", "property": "effective masses", "method": {"name": "r²SCAN+U+rVV10 without spin–orbit coupling or phonons, as the bare bands' conductivity masses, averaged over each edge's carriers at 300 K", "program": "The DFT code and BoltzTraP2 26.3.1"}, "notes": ["A carrier's mass is the harmonic mean over directions.", "The distance to the next band is the least at one k-point, among the states within 0.1 eV of the edge.", "The moments are held in their order, which a real crystal may have lost at 300 K. Another order, even of nearly the same energy, can halve or double a heavy mass.", "Values are capped at 50 mₑ. A heavier mass is only rough, and the interpolation's noise can make it far too light.", "These masses can depend strongly on the U, and with the same U two codes differed by a quarter in one of our tests. Real carriers in such a crystal may hop as small polarons, which are left out.", "The remaining notes are on the crystal's structure and ground state.", "In our tests on five chlorides and bromides, the gap in r²SCAN with a U was up to 1.5 eV too narrow.", "r²SCAN+U+rVV10 can choose the wrong magnetic order, or give one to a crystal that really has none."], "caution": "Some of these results are doubtful; see the notes after them.", "values": {"electron_mass_mₑ": 33, "electron_masses_by_direction_mₑ": {"along a": 13, "normal to the ab plane": "over 50", "normal to the ac plane": "over 50"}, "electron_density_of_states_mass_mₑ": 16, "effective_density_of_conduction_states_at_300_K_per_cm3": 1.6e+21, "distance_to_the_next_conduction_band_of_its_spin_eV": 0.0, "hole_mass_mₑ": 4.4, "hole_masses_by_direction_mₑ": {"at 11° from b": 2.5, "at 8° from the normal to the bc plane": 6.7, "at 10° from c": 7.8}, "hole_density_of_states_mass_mₑ": 4.4, "effective_density_of_valence_states_at_300_K_per_cm3": 2.3e+20, "distance_to_the_next_valence_band_of_its_spin_eV": 0.0}, "structure": {"cell": {"a": 6.375, "b": 6.514, "c": 11.477, "alpha": 89.46, "beta": 89.19, "gamma": 71.88}, "sites": [["Cs", "1a", 0, 0, 0], ["Rb", "1b", 0, 0, 0.5], ["Fe", "2i", 0.4921, 0.4244, 0.2556], ["Br", "2i", 0.1264, 0.6188, 0.7443], ["Br", "2i", 0.2982, 0.7962, 0.2567], ["Br", "2i", 0.4134, 0.2633, 0.428], ["Br", "2i", 0.4148, 0.2714, 0.0825]], "relaxed_in": "r²SCAN+U+rVV10 (U = 2.5 eV on Fe)", "starting_structure": "a calculated one from the Alexandria database"}, "ground_state": {"method": "r²SCAN+U+rVV10", "program": "dft", "energy_above_hull_meV_per_atom": 33, "magnetic_order": "antiferromagnetic"}, "notes_on_the_results": {"notes": ["Electrons: 13.4 mₑ along a, 76 normal to the ab plane and 330 normal to the ac plane, with a harmonic mean of 33.1. Their density-of-states mass, with all bands and valleys, is 16.2 mₑ. At the edge's own wavevector, the next band of its spin lies 0.03 eV higher. Among the states within 0.1 eV of the edge, that vertical distance falls to zero.", "HSE06 puts a band edge in another valley, so the masses may differ from these.", "The magnetic cell is twice as large as the crystal's primitive cell. That folds the bands, so the next band can be the same one, brought from another wavevector.", "A check of the slopes at some points suggests that the interpolation makes the electrons about 8% too heavy.", "The remaining notes are on the crystal's structure and ground state.", "The crystal's relaxation began in space group C2/m with 12 atoms in the primitive cell, and didn't keep that symmetry."], "on_the_method": {"known_error": "We have no test on magnets or on bands as narrow as its electrons' and holes', whose masses depend strongly on the functional and the U, and whose real carriers often hop as small polarons."}}, "run_times": {"this_property": ["r²SCAN+U+rVV10 single point with band energies, 5 runs (24 atoms, 64 k-points, spin-polarised): from 33 s (bands at 37 k-points) to 5.2 min (bands at 320 k-points) on 16 vCPUs, summing to 14 min.", "BoltzTraP2, band interpolation and Boltzmann transport (24 atoms, 44 bands, 554 irreducible k-points): 13 s on 4 vCPUs (AMD EPYC).", "Together these used 3.7 vCPU-hours."]}}